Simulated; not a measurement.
{"material": "monolayer PtS₂ on Bi(01-12)", "family": "contacts to monolayer semiconductors", "design": {"channel": "PtS2", "contact": "Bi", "face": "(01-12)"}, "system": "monolayer PtS₂ on Bi(01-12)", "channel": "PtS₂", "contact": "Bi", "contact_structure": "arsenic type", "contact_face": "(01-12)", "method": "One unstrained sheet on a slab of the contact, relaxed in r²SCAN+rVV10 by our DFT code, with 0.1 eV of Gaussian smearing, from a structure that the learned potential PET-MAD had chosen and relaxed. The Fermi level and the electrostatic potential are from r²SCAN+rVV10 single points in our DFT code. The work of separation is from r²SCAN+rVV10 single points on the whole and its two parts, in our DFT code. The free sheet's HSE06 band edges, from our DFT code, with corrections for spin–orbit coupling and the k-mesh from r²SCAN+rVV10 in VASP 6.6.1 (our patched build), are placed by the electrostatic potential at the sheet's innermost atoms. The values are the cells' weighted mean. The sheet can shift the work function even of this contact's underside, so that is taken from a single point on each bare slab, with the contact's atoms left in place, in r²SCAN+rVV10 in our DFT code. The change in the vacuum level is counted from that bare underside too, so it includes any change that the sheet makes by moving the contact's top atoms.", "check_against_measurements": {"summary": "Against published spectra of 18 monolayers on clean conductors (such as those of Bruix et al.), hole barriers were 0.20 eV off (root mean square, and 0.64 at worst), and the change from one channel to another 0.13 eV off, while three monolayer transistors' electron barriers (Xing et al. and Liu et al.) were 0.16 to 0.63 eV under the calculated ones. The change from one contact to another is much less sure: in those spectra it was 0.23 eV off, no better than predicting no change (0.20), and in devices, mostly of thicker flakes that were calculated as one sheet, it was 0.34 eV off against 0.42, a gain that rests on one laboratory's series, with only 5 of 14 large calculated changes measured at half their size or more. One more measured contact gave no result, as its relaxation didn't settle. A later comparison, with one spectrum each of MoSSe, WSSe, PtTe₂, phosphorene, arsenene and PbI₂ (such as that of Sakano et al.), was worse: their hole barriers were 0.38 eV off (0.73 for phosphorene), and a change of channel 0.41 eV, against 0.73 for predicting none. Beyond those, only the dichalcogenides of Mo and W, PtSe₂, InSe and GaSe were compared. The other properties, the metallic compounds and most of the other contacts weren't.", "properties": {"electron barrier": {"bar": "missed, with an error of 0.23 eV in a change of contact in spectra, against 0.20 for predicting no change, though it met the bar in devices and, over all the spectra, for a change of channel", "least_change_taken_as_resolved": "0.45 eV"}, "hole barrier": {"bar": "missed, with an error of 0.23 eV in a change of contact in spectra, against 0.20 for predicting no change, though it met the bar in devices and, over all the spectra, for a change of channel", "least_change_taken_as_resolved": "0.45 eV"}}, "failed": {"a barrier's change between two contacts, against spectra": "an error in a change of 0.23 eV, against a bar of 0.40 and 0.20 for predicting no change, though it beat that against devices"}}, "limits": "This is an ideal, clean and static contact to an undoped sheet, unlike a metal that is evaporated straight onto one. The free sheet's edges are moved rigidly, which leaves out the contact's screening of the gap and the mixing of their states. Barriers read from transistors can be far lower. Only pure Fe, Co and Ni have spin, and no charge density wave is looked for, though a contact's free top layer can relax into one. A thin slab's work function and the change in its vacuum level swing with its thickness, and the sheet can settle differently on each slab. Here the two slabs' changes are 0.06 eV apart (1.6% of the work function).", "definitions": "The electron barrier is the sheet's conduction edge less the Fermi level, and the hole barrier the Fermi level less its valence edge. The spacing is between the two facing planes of atoms. The work of separation parts the two without letting either relax.", "free_sheet": {"structure": "1T", "lattice_A": [3.523, 3.523], "ionisation_energy_eV": 6.964, "electron_affinity_eV": 4.313}, "values": {"electron_barrier_eV": 0.616, "hole_barrier_eV": 2.035, "work_function_of_slab_underside_eV": 4.077, "vacuum_level_change_on_adding_sheet_eV": 0.833, "rigid_work_of_separation_J_per_m2": 0.38, "spacing_between_outer_planes_A": 3.133}, "cells": [{"contact_thickness": "6 planes", "contact_strains": [0.0009, -0.0073], "area_A2": 193.51, "weight": 0.5, "values": {"electron_barrier_eV": 0.711, "hole_barrier_eV": 1.939, "work_function_of_slab_underside_eV": 4.207, "vacuum_level_change_on_adding_sheet_eV": 0.801, "rigid_work_of_separation_J_per_m2": 0.383, "spacing_between_outer_planes_A": 3.194}, "largest_force_eV_per_A": 0.036, "structure_from_learned_potential": {"cell_A": [[-10.57, 0.0, 0.0], [-3.523, -18.308, 0.0], [0.0, 0.0, 26.025]], "symbols": ["Pt", "S", "S", "Pt", "S", "S", "Pt", "S", "S", "Pt", "S", "S", "Pt", "S", "S", "Pt", "S", "S", "Pt", "S", "S", "Pt", "S", "S", "Pt", "S", "S", "Pt", "S", "S", "Pt", "S", "S", "Pt", "S", "S", "Pt", "S", "S", "Pt", "S", "S", "Pt", "S", "S", "Pt", "S", "S", "Pt", "S", "S", "Pt", "S", "S", "Bi", "Bi", "Bi", "Bi", "Bi", "Bi", "Bi", "Bi", "Bi", "Bi", "Bi", "Bi", "Bi", "Bi", "Bi", "Bi", "Bi", "Bi", "Bi", "Bi", "Bi", "Bi", "Bi", "Bi", "Bi", "Bi", "Bi", "Bi", "Bi", "Bi", "Bi", "Bi", "Bi", "Bi", "Bi", "Bi", "Bi", "Bi", "Bi", "Bi", "Bi", "Bi", "Bi", "Bi", "Bi", "Bi", "Bi", "Bi", "Bi", "Bi", "Bi", "Bi", "Bi", "Bi"], "positions_A": [[-17.427, -23.104, 17.751], [-17.431, -21.06, 19.006], [-15.675, -22.087, 16.506], [-13.894, -23.11, 17.723], [-13.909, -21.076, 18.986], [-12.134, -22.083, 16.478], [-15.67, -20.05, 17.737], [-15.683, -18.015, 19.006], [-13.904, -19.025, 16.514], [-10.374, -23.108, 17.741], [-10.378, -21.075, 19.005], [-8.615, -22.085, 16.503], [-12.141, -20.06, 17.746], [-12.151, -18.027, 19.021], [-10.386, -19.028, 16.512], [-13.91, -17.001, 17.764], [-13.911, -14.955, 19.015], [-12.151, -15.993, 16.528], [-15.667, -13.939, 17.758], [-15.66, -11.908, 19.016], [-13.913, -12.925, 16.495], [-8.629, -20.048, 17.752], [-8.629, -18.009, 19.021], [-6.877, -19.019, 16.513], [-10.394, -16.999, 17.769], [-10.397, -14.951, 19.025], [-8.636, -15.97, 16.526], [-12.155, -13.94, 17.754], [-12.143, -11.902, 19.009], [-10.38, -12.919, 16.524], [-13.901, -10.892, 17.755], [-13.888, -8.86, 19.013], [-12.146, -9.873, 16.492], [-6.87, -16.986, 17.755], [-6.866, -14.953, 19.017], [-5.103, -15.973, 16.513], [-8.624, -13.933, 17.763], [-8.622, -11.896, 19.013], [-6.86, -12.922, 16.516], [-10.38, -10.881, 17.747], [-10.374, -8.852, 18.998], [-8.602, -9.877, 16.502], [-12.134, -7.842, 17.743], [-12.13, -5.808, 18.996], [-10.372, -6.836, 16.48], [-6.849, -10.889, 17.757], [-6.848, -8.857, 19.008], [-5.092, -9.875, 16.503], [-8.606, -7.844, 17.74], [-8.612, -5.81, 18.987], [-6.839, -6.833, 16.495], [-5.084, -7.846, 17.757], [-5.09, -5.811, 19.01], [-3.333, -6.822, 16.506], [-0.339, 0.176, 13.434], [-6.611, -1.848, 13.425], [-2.27, -3.882, 13.454], [-8.526, -5.92, 13.456], [-4.241, -7.952, 13.399], [-10.528, -9.956, 13.398], [-6.202, -12.04, 13.433], [-12.508, -14.035, 13.372], [-8.174, -16.082, 13.437], [-11.652, -16.94, 13.509], [-3.801, -0.698, 13.499], [-10.028, -2.736, 13.454], [-5.731, -4.745, 13.482], [-12.003, -6.805, 13.462], [-7.713, -8.847, 13.475], [-3.419, -10.866, 13.453], [-9.717, -12.882, 13.541], [-5.361, -14.961, 13.47], [-11.196, -17.18, 10.301], [-3.366, -0.906, 10.301], [-9.63, -2.941, 10.301], [-5.324, -4.975, 10.301], [-11.587, -7.009, 10.301], [-7.281, -9.043, 10.301], [-2.975, -11.077, 10.301], [-9.238, -13.111, 10.301], [-4.932, -15.146, 10.301], [-8.361, -16.022, 10.213], [-4.054, -18.056, 10.213], [-6.795, -1.783, 10.213], [-2.489, -3.817, 10.213], [-8.752, -5.852, 10.213], [-4.446, -7.886, 10.213], [-10.71, -9.92, 10.213], [-6.403, -11.954, 10.213], [-12.667, -13.988, 10.213], [-8.298, -16.052, 7.0], [-3.992, -18.086, 7.0], [-6.732, -1.813, 7.0], [-2.426, -3.847, 7.0], [-8.69, -5.881, 7.0], [-4.383, -7.915, 7.0], [-10.647, -9.95, 7.0], [-6.341, -11.984, 7.0], [-12.604, -14.018, 7.0], [-5.463, -14.895, 7.16], [-11.727, -16.929, 7.16], [-3.897, -0.655, 7.16], [-10.161, -2.69, 7.16], [-5.855, -4.724, 7.16], [-1.548, -6.758, 7.16], [-7.812, -8.792, 7.16], [-3.506, -10.826, 7.16], [-9.77, -12.86, 7.16]]}, "structure_after_dft": {"cell_A": [[-10.57, 0.0, 0.0], [-3.523, -18.308, 0.0], [0.0, 0.0, 26.025]], "symbols": ["Pt", "S", "S", "Pt", "S", "S", "Pt", "S", "S", "Pt", "S", "S", "Pt", "S", "S", "Pt", "S", "S", "Pt", "S", "S", "Pt", "S", "S", "Pt", "S", "S", "Pt", "S", "S", "Pt", "S", "S", "Pt", "S", "S", "Pt", "S", "S", "Pt", "S", "S", "Pt", "S", "S", "Pt", "S", "S", "Pt", "S", "S", "Pt", "S", "S", "Bi", "Bi", "Bi", "Bi", "Bi", "Bi", "Bi", "Bi", "Bi", "Bi", "Bi", "Bi", "Bi", "Bi", "Bi", "Bi", "Bi", "Bi", "Bi", "Bi", "Bi", "Bi", "Bi", "Bi", "Bi", "Bi", "Bi", "Bi", "Bi", "Bi", "Bi", "Bi", "Bi", "Bi", "Bi", "Bi", "Bi", "Bi", "Bi", "Bi", "Bi", "Bi", "Bi", "Bi", "Bi", "Bi", "Bi", "Bi", "Bi", "Bi", "Bi", "Bi", "Bi", "Bi"], "positions_A": [[-17.423, -23.099, 17.818], [-17.435, -21.071, 19.091], [-15.668, -22.062, 16.576], [-13.89, -23.104, 17.771], [-13.89, -21.098, 19.065], [-12.126, -22.069, 16.525], [-15.666, -20.048, 17.855], [-15.68, -18.014, 19.121], [-13.906, -19.021, 16.614], [-10.372, -23.102, 17.779], [-10.376, -21.091, 19.064], [-8.599, -22.069, 16.56], [-12.137, -20.058, 17.828], [-12.154, -18.043, 19.124], [-10.381, -19.008, 16.602], [-13.912, -17.001, 17.878], [-13.922, -14.951, 19.11], [-12.147, -15.994, 16.637], [-15.672, -13.948, 17.834], [-15.661, -11.906, 19.065], [-13.91, -12.949, 16.567], [-8.622, -20.046, 17.836], [-8.619, -18.026, 19.121], [-6.853, -19.02, 16.613], [-10.391, -17.0, 17.895], [-10.406, -14.949, 19.14], [-8.642, -15.975, 16.644], [-12.156, -13.944, 17.857], [-12.155, -11.887, 19.068], [-10.383, -12.946, 16.608], [-13.907, -10.895, 17.792], [-13.889, -8.86, 19.032], [-12.145, -9.888, 16.526], [-6.866, -16.992, 17.865], [-6.854, -14.954, 19.112], [-5.098, -15.995, 16.608], [-8.63, -13.94, 17.879], [-8.629, -11.883, 19.088], [-6.879, -12.946, 16.592], [-10.387, -10.887, 17.808], [-10.378, -8.839, 19.023], [-8.611, -9.895, 16.547], [-12.136, -7.841, 17.763], [-12.118, -5.824, 19.031], [-10.368, -6.826, 16.502], [-6.858, -10.896, 17.815], [-6.855, -8.854, 19.04], [-5.106, -9.887, 16.537], [-8.611, -7.842, 17.767], [-8.607, -5.815, 19.015], [-6.839, -6.83, 16.521], [-5.09, -7.847, 17.789], [-5.096, -5.82, 19.047], [-3.338, -6.81, 16.539], [-0.288, 0.15, 13.371], [-6.554, -1.911, 13.394], [-2.251, -3.927, 13.347], [-8.496, -5.949, 13.404], [-4.172, -8.022, 13.381], [-10.449, -10.007, 13.368], [-6.115, -12.046, 13.4], [-12.412, -14.103, 13.365], [-8.102, -16.112, 13.381], [-11.591, -17.012, 13.304], [-3.778, -0.729, 13.312], [-10.037, -2.763, 13.303], [-5.713, -4.813, 13.307], [-11.978, -6.834, 13.293], [-7.668, -8.855, 13.305], [-3.329, -10.917, 13.292], [-9.635, -12.924, 13.298], [-5.312, -14.957, 13.306], [-11.196, -17.18, 10.178], [-3.366, -0.906, 10.178], [-9.63, -2.941, 10.178], [-5.324, -4.975, 10.178], [-11.587, -7.009, 10.178], [-7.281, -9.043, 10.178], [-2.975, -11.077, 10.178], [-9.238, -13.111, 10.178], [-4.932, -15.146, 10.178], [-8.361, -16.022, 10.214], [-4.054, -18.056, 10.214], [-6.795, -1.783, 10.214], [-2.489, -3.817, 10.214], [-8.752, -5.852, 10.214], [-4.446, -7.886, 10.214], [-10.71, -9.92, 10.214], [-6.403, -11.954, 10.214], [-12.667, -13.988, 10.214], [-8.298, -16.052, 7.061], [-3.992, -18.086, 7.061], [-6.732, -1.813, 7.061], [-2.426, -3.847, 7.061], [-8.69, -5.881, 7.061], [-4.383, -7.915, 7.061], [-10.647, -9.95, 7.061], [-6.341, -11.984, 7.061], [-12.604, -14.018, 7.061], [-5.463, -14.895, 7.029], [-11.727, -16.929, 7.029], [-3.897, -0.655, 7.029], [-10.161, -2.69, 7.029], [-5.855, -4.724, 7.029], [-1.548, -6.758, 7.029], [-7.812, -8.792, 7.029], [-3.506, -10.826, 7.029], [-9.77, -12.86, 7.029]]}}, {"contact_thickness": "8 planes", "contact_strains": [0.0009, -0.0073], "area_A2": 193.51, "weight": 0.5, "values": {"electron_barrier_eV": 0.52, "hole_barrier_eV": 2.13, "work_function_of_slab_underside_eV": 3.947, "vacuum_level_change_on_adding_sheet_eV": 0.865, "rigid_work_of_separation_J_per_m2": 0.378, "spacing_between_outer_planes_A": 3.073}, "largest_force_eV_per_A": 0.01, "structure_from_learned_potential": {"cell_A": [[-10.57, 0.0, 0.0], [-3.523, -18.308, 0.0], [0.0, 0.0, 29.357]], "symbols": ["Pt", "S", "S", "Pt", "S", "S", "Pt", "S", "S", "Pt", "S", "S", "Pt", "S", "S", "Pt", "S", "S", "Pt", "S", "S", "Pt", "S", "S", "Pt", "S", "S", "Pt", "S", "S", "Pt", "S", "S", "Pt", "S", "S", "Pt", "S", "S", "Pt", "S", "S", "Pt", "S", "S", "Pt", "S", "S", "Pt", "S", "S", "Pt", "S", "S", "Bi", "Bi", "Bi", "Bi", "Bi", "Bi", "Bi", "Bi", "Bi", "Bi", "Bi", "Bi", "Bi", "Bi", "Bi", "Bi", "Bi", "Bi", "Bi", "Bi", "Bi", "Bi", "Bi", "Bi", "Bi", "Bi", "Bi", "Bi", "Bi", "Bi", "Bi", "Bi", "Bi", "Bi", "Bi", "Bi", "Bi", "Bi", "Bi", "Bi", "Bi", "Bi", "Bi", "Bi", "Bi", "Bi", "Bi", "Bi", "Bi", "Bi", "Bi", "Bi", "Bi", "Bi", "Bi", "Bi", "Bi", "Bi", "Bi", "Bi", "Bi", "Bi", "Bi", "Bi", "Bi", "Bi", "Bi", "Bi", "Bi", "Bi", "Bi", "Bi"], "positions_A": [[-20.095, -20.224, 21.093], [-20.089, -18.171, 22.323], [-18.334, -19.219, 19.847], [-16.565, -20.224, 21.089], [-16.56, -18.173, 22.316], [-14.804, -19.229, 19.829], [-18.322, -17.171, 21.052], [-18.307, -15.126, 22.279], [-16.556, -16.179, 19.789], [-13.04, -20.23, 21.084], [-13.037, -18.18, 22.317], [-11.284, -19.22, 19.824], [-14.794, -17.179, 21.046], [-14.782, -15.134, 22.277], [-13.035, -16.168, 19.786], [-16.541, -14.128, 21.012], [-16.532, -12.098, 22.264], [-14.777, -13.108, 19.762], [-18.291, -11.081, 21.015], [-18.296, -9.061, 22.294], [-16.53, -10.046, 19.774], [-11.275, -17.173, 21.051], [-11.26, -15.127, 22.287], [-9.516, -16.166, 19.793], [-13.02, -14.124, 21.022], [-13.018, -12.093, 22.28], [-11.26, -13.096, 19.784], [-14.775, -11.076, 21.02], [-14.782, -9.056, 22.301], [-13.009, -10.036, 19.798], [-16.54, -8.029, 21.054], [-16.556, -6.005, 22.343], [-14.78, -6.986, 19.835], [-9.496, -14.122, 21.02], [-9.484, -12.092, 22.276], [-7.73, -13.114, 19.762], [-11.254, -11.071, 21.037], [-11.257, -9.046, 22.311], [-9.492, -10.048, 19.802], [-13.022, -8.02, 21.068], [-13.036, -5.993, 22.35], [-11.26, -6.992, 19.844], [-14.799, -4.97, 21.101], [-14.808, -2.924, 22.357], [-13.036, -3.955, 19.866], [-9.494, -8.026, 21.061], [-9.509, -6.002, 22.341], [-7.734, -6.992, 19.83], [-11.271, -4.972, 21.098], [-11.28, -2.929, 22.349], [-9.512, -3.96, 19.851], [-7.749, -4.976, 21.096], [-7.761, -2.933, 22.351], [-5.994, -3.953, 19.863], [-0.218, 0.133, 16.638], [-6.472, -1.918, 16.63], [-2.178, -3.928, 16.647], [-8.458, -5.978, 16.65], [-4.156, -8.032, 16.645], [-10.424, -10.04, 16.648], [-6.099, -12.085, 16.651], [-12.366, -14.126, 16.626], [-8.049, -16.137, 16.64], [-11.478, -17.05, 16.642], [-3.641, -0.766, 16.663], [-9.905, -2.791, 16.651], [-5.613, -4.85, 16.664], [-11.893, -6.875, 16.658], [-7.586, -8.907, 16.653], [-3.268, -10.956, 16.647], [-9.543, -12.981, 16.645], [-5.216, -15.01, 16.655], [-11.196, -17.18, 13.599], [-3.366, -0.906, 13.599], [-9.63, -2.941, 13.599], [-5.324, -4.975, 13.599], [-11.587, -7.009, 13.599], [-7.281, -9.043, 13.599], [-2.975, -11.077, 13.599], [-9.238, -13.111, 13.599], [-4.932, -15.146, 13.599], [-8.361, -16.022, 13.583], [-4.054, -18.056, 13.583], [-6.795, -1.783, 13.583], [-2.489, -3.817, 13.583], [-8.752, -5.852, 13.583], [-4.446, -7.886, 13.583], [-10.71, -9.92, 13.583], [-6.403, -11.954, 13.583], [-12.667, -13.988, 13.583], [-8.298, -16.052, 10.052], [-3.992, -18.086, 10.052], [-6.732, -1.813, 10.052], [-2.426, -3.847, 10.052], [-8.69, -5.881, 10.052], [-4.383, -7.915, 10.052], [-10.647, -9.95, 10.052], [-6.341, -11.984, 10.052], [-12.604, -14.018, 10.052], [-5.463, -14.895, 10.072], [-11.727, -16.929, 10.072], [-3.897, -0.655, 10.072], [-10.161, -2.69, 10.072], [-5.855, -4.724, 10.072], [-1.548, -6.758, 10.072], [-7.812, -8.792, 10.072], [-3.506, -10.826, 10.072], [-9.77, -12.86, 10.072], [-5.401, -14.924, 7.043], [-11.664, -16.958, 7.043], [-3.835, -0.685, 7.043], [-10.098, -2.719, 7.043], [-5.792, -4.753, 7.043], [-1.486, -6.788, 7.043], [-7.75, -8.822, 7.043], [-3.443, -10.856, 7.043], [-9.707, -12.89, 7.043], [-13.136, -13.767, 7.0], [-8.829, -15.801, 7.0], [-4.523, -17.835, 7.0], [-7.264, -1.562, 7.0], [-2.957, -3.596, 7.0], [-9.221, -5.63, 7.0], [-4.915, -7.664, 7.0], [-11.178, -9.698, 7.0], [-6.872, -11.733, 7.0]]}, "structure_after_dft": {"cell_A": [[-10.57, 0.0, 0.0], [-3.523, -18.308, 0.0], [0.0, 0.0, 29.357]], "symbols": ["Pt", "S", "S", "Pt", "S", "S", "Pt", "S", "S", "Pt", "S", "S", "Pt", "S", "S", "Pt", "S", "S", "Pt", "S", "S", "Pt", "S", "S", "Pt", "S", "S", "Pt", "S", "S", "Pt", "S", "S", "Pt", "S", "S", "Pt", "S", "S", "Pt", "S", "S", "Pt", "S", "S", "Pt", "S", "S", "Pt", "S", "S", "Pt", "S", "S", "Bi", "Bi", "Bi", "Bi", "Bi", "Bi", "Bi", "Bi", "Bi", "Bi", "Bi", "Bi", "Bi", "Bi", "Bi", "Bi", "Bi", "Bi", "Bi", "Bi", "Bi", "Bi", "Bi", "Bi", "Bi", "Bi", "Bi", "Bi", "Bi", "Bi", "Bi", "Bi", "Bi", "Bi", "Bi", "Bi", "Bi", "Bi", "Bi", "Bi", "Bi", "Bi", "Bi", "Bi", "Bi", "Bi", "Bi", "Bi", "Bi", "Bi", "Bi", "Bi", "Bi", "Bi", "Bi", "Bi", "Bi", "Bi", "Bi", "Bi", "Bi", "Bi", "Bi", "Bi", "Bi", "Bi", "Bi", "Bi", "Bi", "Bi", "Bi", "Bi"], "positions_A": [[-20.095, -20.221, 21.197], [-20.105, -18.15, 22.399], [-18.342, -19.234, 19.94], [-16.56, -20.224, 21.167], [-16.559, -18.168, 22.384], [-14.806, -19.229, 19.879], [-18.327, -17.172, 21.121], [-18.314, -15.105, 22.299], [-16.568, -16.2, 19.832], [-13.036, -20.228, 21.144], [-13.037, -18.175, 22.361], [-11.27, -19.231, 19.89], [-14.799, -17.179, 21.1], [-14.79, -15.128, 22.312], [-13.045, -16.178, 19.822], [-16.546, -14.127, 21.029], [-16.538, -12.09, 22.25], [-14.78, -13.11, 19.77], [-18.292, -11.077, 21.0], [-18.272, -9.082, 22.3], [-16.523, -10.038, 19.76], [-11.276, -17.172, 21.095], [-11.262, -15.115, 22.299], [-9.51, -16.185, 19.82], [-13.029, -14.123, 21.046], [-13.019, -12.094, 22.292], [-11.275, -13.106, 19.784], [-14.773, -11.07, 21.026], [-14.784, -9.057, 22.308], [-12.998, -10.016, 19.813], [-16.533, -8.025, 21.068], [-16.537, -6.029, 22.387], [-14.769, -6.969, 19.854], [-9.499, -14.121, 21.025], [-9.472, -12.091, 22.264], [-7.729, -13.122, 19.749], [-11.253, -11.071, 21.049], [-11.253, -9.06, 22.334], [-9.505, -10.031, 19.792], [-13.016, -8.013, 21.108], [-13.029, -5.992, 22.4], [-11.242, -6.978, 19.902], [-14.788, -4.968, 21.16], [-14.797, -2.935, 22.433], [-13.03, -3.944, 19.916], [-9.487, -8.026, 21.108], [-9.504, -6.012, 22.4], [-7.737, -6.971, 19.862], [-11.264, -4.966, 21.166], [-11.266, -2.925, 22.41], [-9.496, -3.968, 19.92], [-7.742, -4.975, 21.175], [-7.776, -2.933, 22.435], [-5.988, -3.934, 19.946], [-0.2, 0.129, 16.41], [-6.459, -1.935, 16.414], [-2.186, -3.935, 16.41], [-8.455, -5.987, 16.419], [-4.161, -8.051, 16.412], [-10.42, -10.047, 16.414], [-6.102, -12.092, 16.415], [-12.345, -14.143, 16.404], [-8.026, -16.142, 16.413], [-11.471, -17.06, 16.775], [-3.647, -0.759, 16.767], [-9.934, -2.788, 16.775], [-5.629, -4.872, 16.778], [-11.935, -6.873, 16.76], [-7.614, -8.906, 16.792], [-3.291, -10.976, 16.771], [-9.553, -12.968, 16.773], [-5.215, -14.996, 16.78], [-11.196, -17.18, 13.735], [-3.366, -0.906, 13.735], [-9.63, -2.941, 13.735], [-5.324, -4.975, 13.735], [-11.587, -7.009, 13.735], [-7.281, -9.043, 13.735], [-2.975, -11.077, 13.735], [-9.238, -13.111, 13.735], [-4.932, -15.146, 13.735], [-8.361, -16.022, 13.368], [-4.054, -18.056, 13.368], [-6.795, -1.783, 13.368], [-2.489, -3.817, 13.368], [-8.752, -5.852, 13.368], [-4.446, -7.886, 13.368], [-10.71, -9.92, 13.368], [-6.403, -11.954, 13.368], [-12.667, -13.988, 13.368], [-8.298, -16.052, 9.847], [-3.992, -18.086, 9.847], [-6.732, -1.813, 9.847], [-2.426, -3.847, 9.847], [-8.69, -5.881, 9.847], [-4.383, -7.915, 9.847], [-10.647, -9.95, 9.847], [-6.341, -11.984, 9.847], [-12.604, -14.018, 9.847], [-5.463, -14.895, 10.258], [-11.727, -16.929, 10.258], [-3.897, -0.655, 10.258], [-10.161, -2.69, 10.258], [-5.855, -4.724, 10.258], [-1.548, -6.758, 10.258], [-7.812, -8.792, 10.258], [-3.506, -10.826, 10.258], [-9.77, -12.86, 10.258], [-5.401, -14.924, 7.238], [-11.664, -16.958, 7.238], [-3.835, -0.685, 7.238], [-10.098, -2.719, 7.238], [-5.792, -4.753, 7.238], [-1.486, -6.788, 7.238], [-7.75, -8.822, 7.238], [-3.443, -10.856, 7.238], [-9.707, -12.89, 7.238], [-13.136, -13.767, 6.804], [-8.829, -15.801, 6.804], [-4.523, -17.835, 6.804], [-7.264, -1.562, 6.804], [-2.957, -3.596, 6.804], [-9.221, -5.63, 6.804], [-4.915, -7.664, 6.804], [-11.178, -9.698, 6.804], [-6.872, -11.733, 6.804]]}}], "notes_on_the_results": {"notes": ["in the first cell, the slab no longer has its crystal's structure, since two of its planes that were built 0.21 Å apart are now nearly level (0.04 Å apart)", "in the second cell, the slab no longer has its crystal's structure, since two of its planes that were built 0.21 Å apart have changed places, and lie 0.41 Å apart"]}, "run_times": ["starting structure from the learned potential PET-MAD, 2 runs (108 to 126 atoms): 61 to 67 s each on 16 vCPUs (AMD EPYC).", "r²SCAN+rVV10 relaxation in our DFT code, 2 runs (108 to 126 atoms): 399 to 1,364 s each on 60 vCPUs (AMD EPYC).", "r²SCAN+rVV10 single point in our DFT code, 2 runs (108 to 126 atoms): 110 to 181 s each on 60 vCPUs (AMD EPYC).", "r²SCAN+rVV10 single points on the whole and its two parts in our DFT code (108 atoms): 205 s on 60 vCPUs (Intel Xeon).", "r²SCAN+rVV10 single points on the whole and its two parts in our DFT code (126 atoms): 330 s on 60 vCPUs (AMD EPYC).", "single point in r²SCAN+rVV10, in our DFT code, 2 runs (54 to 72 atoms): 37 to 95 s each on 16 vCPUs (AMD EPYC, Intel Xeon)."]}